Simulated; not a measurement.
{"formula": "Hg2SnSiAs4", "space_group": "I-4", "property": "Bader charges", "method": {"name": "r²SCAN+rVV10, with Bader's analysis of the density", "program": "our DFT code", "known_error": "In our tests on over 100 crystals, our DFT code's and VASP's mean charges of an element differed by 0.01 e in the median, and by about 0.3 e at most, in perchlorates, where our DFT code's match a calculation with all the electrons."}, "notes": ["A Bader charge is not an oxidation state: in a salt it's usually smaller, and in an alloy it also counts how the atoms share the space.", "Our own script averages the atoms' charges, and gives any maximum of the density on a bond between two like atoms of a non-metal or metalloid to those atoms.", "Electrons between the atoms, as in an electride, count as an atom's unless the density has a maximum there.", "The values leave out spin–orbit coupling."], "caution": "The crystal's structure or ground state is in some doubt; see the notes after the results.", "structure": {"cell": {"a": 5.995, "c": 11.52}, "sites": [["Hg", "2a", 0, 0, 0], ["Hg", "2c", 0, 0.5, 0.25], ["Sn", "2b", 0, 0, 0.5], ["Si", "2d", 0, 0.5, 0.75], ["As", "8g", 0.2289, 0.2697, 0.6332]], "relaxed_in": "r²SCAN+rVV10", "starting_structure": "a calculated one from the Open Quantum Materials Database"}, "values": {"mean_charges_e": {"Hg": 0.14, "Sn": 0.83, "Si": 1.29, "As": -0.6}, "mean_basin_volumes_Å3": {"Hg": 27.4, "Sn": 24.8, "Si": 14.1, "As": 28.3}}, "ground_state": {"method": "r²SCAN+rVV10", "program": "our DFT code", "energy_above_hull_meV_per_atom": 31, "magnetic_order": "none"}, "notes_on_the_results": {"notes": ["The remaining notes are on the crystal's structure and ground state.", "The ground state's bands, in r²SCAN+rVV10, touch or overlap only slightly, and that functional can close a real gap."]}, "run_times": {"this_property": ["Our DFT code, r²SCAN+rVV10 single point with Bader charges (8 atoms, 432 k-points): 14 s on 16 vCPUs (AMD EPYC)."]}}